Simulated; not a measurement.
{"formula": "Na2UTiO6", "space_group": "R3", "property": "band gap", "method": {"name": "HSE06, without phonons or spin–orbit coupling, but for the values that name the coupling", "program": "dft", "known_error": "In our three tests on gaps that end in an empty f level, HSE06 without spin–orbit coupling lay 0 to 1.1 eV above the measured optical gap."}, "notes": ["HSE06's band edges were sought on its k-mesh, at points where the ground state's bands lie at or near their edges, and where its own levels pointed to a narrower gap. So a place that symmetry doesn't fix is usually taken from those bands, and is only rough.", "The change that spin–orbit coupling makes to the gap is from HSE06 made self-consistent with it.", "Coordinates of k are in the reciprocal axes of the conventional cell."], "values": {"band_gap_eV": 4.05, "gap_type": "indirect", "valence_top_at": "near k = (0.61, −0.25, 0.44)", "conduction_bottom_at": "Γ", "least_direct_gap_eV": 4.09, "least_direct_gap_at": "near k = (0.61, −0.25, 0.44)", "band_gap_with_spin_orbit_eV": 3.62, "least_direct_gap_with_spin_orbit_eV": 3.66}, "structure": {"cell": {"a": 5.457, "c": 15.555}, "sites": [["Na", "3a", 0, 0, 0], ["Na", "3a", 0, 0, 0.2757], ["U", "3a", 0, 0, 0.4829], ["Ti", "3a", 0, 0, 0.7974], ["O", "9b", 0.0549, 0.7184, 0.4035], ["O", "9b", 0.0597, 0.3587, 0.5447]], "relaxed_in": "r²SCAN", "starting_structure": "a calculated one, made by putting other elements into a structure from the Materials Project or the Crystallography Open Database and relaxing it with the learned potential PET-OMat"}, "ground_state": {"method": "r²SCAN", "program": "dft", "energy_above_hull_meV_per_atom": 27, "band_gap_eV": 2.46, "band_gap_with_spin_orbit_eV": 2.07, "magnetic_order": "none"}, "run_times": {"this_property": ["HSE06 single point with band energies, 2 runs (10 atoms): 15 s (3×3×3 k-mesh, bands at 2 k-points) and 63 s (81 k-points, bands at 5 k-points) on 16 vCPUs (Intel Xeon).", "HSE06+SOC single point with band energies (10 atoms, 3×3×3 k-mesh, bands at 2 k-points): 74 s on 16 vCPUs (AMD EPYC).", "Together these used 41 vCPU-minutes."]}}